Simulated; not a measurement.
{"formula": "HfAs2O7", "space_group": "P2_1/c", "property": "point defect", "of": {"defect": "Nb on Hf's site"}, "method": {"name": "HSE06 supercell at one k-point, with the atoms held where r²SCAN left them after a search in PBEsol, and corrected for its size", "program": "VASP 6.6.1, with our DFT code for the band gap and the permittivities, and pydefect 0.10.1 for the correction"}, "notes": ["Charges from +1 to −3 were calculated, in a supercell of 80 atoms whose images lie 10.2 Å apart. There, at one mean-value k-point, away from Γ, VASP relaxed 23 defect structures with PBEsol, and then, with r²SCAN, the best at each charge that the defect held. A relaxation stops, often at its first step in the second functional, once it is predicted to gain under 4 meV more in the first or 8 meV in the second, and that gain is counted. One that runs out of steps may have up to 50 meV left. The size correction (after Kumagai and Oba) uses a static permittivity of 8.0 to 8.5 by axis.", "Where Nb has a partly filled d or f shell, its levels are less sure, since its structures and spins come from semilocal functionals, and a hybrid too can misplace such a shell.", "Each charge's spin was chosen at a k-point that splits degenerate levels, and in PBEsol unless another came close there, so a higher one may be the true one. Only the nearest neighbours are listed, so longer bonds may be left out.", "The remaining notes are on the crystal's structure and ground state.", "The gap in r²SCAN is typically 20 to 30% too narrow, by our tests."], "caution": "Some of these results are doubtful; see the notes after them.", "structure": {"cell": {"a": 5.423, "b": 13.27, "c": 10.186, "beta": 121.48}, "sites": [["Hf", "4e", 0.1314, 0.1531, 0.345], ["As", "4e", 0.2828, 0.6865, 0.5653], ["As", "4e", 0.3901, 0.0204, 0.69], ["O", "4e", 0.0191, 0.6768, 0.3828], ["O", "4e", 0.1395, 0.5282, 0.2186], ["O", "4e", 0.1822, 0.7457, 0.1666], ["O", "4e", 0.2676, 0.1197, 0.5729], ["O", "4e", 0.3294, 0.5623, 0.6314], ["O", "4e", 0.4036, 0.2233, 0.9112], ["O", "4e", 0.4621, 0.0665, 0.3649]], "relaxed_in": "r²SCAN", "starting_structure": "a guess, made by putting other elements into another crystal's structure, and relaxing or resizing it with learned potentials"}, "values": {"host_band_gap_eV": 6.24, "stable_charges": [1, 0, -1, -3], "transition_levels": [{"charges": "+1/0", "above_valence_band_eV": 4.02, "below_conduction_band_eV": 2.23}, {"charges": "0/-1", "above_valence_band_eV": 4.42, "below_conduction_band_eV": 1.82}, {"charges": "-1/-3", "above_valence_band_eV": 4.56, "below_conduction_band_eV": 1.68}]}, "ground_state": {"method": "r²SCAN", "program": "our DFT code", "energy_above_hull_meV_per_atom": 0, "magnetic_order": "none"}, "notes_on_the_results": {"notes": ["VASP then ran HSE06 on five of the defect's structures and on the perfect cell, with the atoms held. Those are the states that were stable in r²SCAN or might become so, with any other spin that lay lowest in PBEsol but that neither of the two could hold, and the hybrid hasn't tested any other charge. The valence-band top is the perfect cell's highest level, moved by r²SCAN's step from its k-point to the true top, and the gap of 6.2 eV is HSE06's by our DFT code. These values leave out spin–orbit coupling, which hardly changes the ground state's gap.", "As the Fermi level rises through the gap, the defect's charge goes from +1 to 0, then −1, then −3. (+1/0) lies 4.02 eV above the valence-band top and 2.23 eV below the conduction-band bottom. (0/−1) lies 4.42 eV above the valence-band top and 1.82 eV below the conduction-band bottom. (−1/−3) lies 4.56 eV above the valence-band top and 1.68 eV below the conduction-band bottom. It takes more than one electron at once (negative U), and there the charge −2 lies 0.65 eV higher.", "Counting from the valence-band top, the study from r²SCAN's energies, in the same gap, has (+1/−1) at 4.09 eV; (−1/−3) at 4.48 eV.", "At a charge of +1, it has 6 O at 1.97 to 2.01 Å, where Hf had 6 O at 2.04 to 2.08 Å. At a charge of 0, with one unpaired electron and 90% of the atoms' spin on one Nb, it has 6 O at 2.04 to 2.07 Å, where Hf had 6 O at 2.04 to 2.08 Å. At a charge of −1, it has 6 O at 1.97 to 2.07 Å, where Hf had 6 O at 2.04 to 2.08 Å, and lies 0.4 Å off the site, and 2 O atoms have moved 1.9 to 2.5 Å off their sites. At a charge of −3, it has 6 O at 1.77 to 2.22 Å, where Hf had 6 O at 2.04 to 2.08 Å, and lies 0.4 Å off the site, and 2 O atoms have moved 1.4 to 1.6 Å off their sites.", "In the study in r²SCAN, the last two electrons at a charge of −3 leave the spin as it was, and this Nb's bonds about as long. So they may be a pair that the perfect crystal would trap too, which wasn't calculated, and that charge may not be the defect's own. HSE06 often makes so wide a gap too narrow, by a few tenths of an eV or, in the widest, by over 2 eV, so levels may lie further from one edge or both than is given, and one just inside the true gap may be missed."], "on_the_method": {"known_error": "Twenty donors' levels were 0.13 eV from measured ones on average, but the eight deeper than 0.1 eV were 0.3 off and the worst 1.2."}}, "run_times": {"this_property": ["Our DFT code, r²SCAN single point (40 atoms, 24 k-points): 13 s on 16 vCPUs (AMD EPYC).", "Our DFT code, HSE06 single point (40 atoms, 12 k-points): 2.5 min on 32 vCPUs (AMD EPYC).", "Our DFT code, r²SCAN single point with band energies (40 atoms, 40 k-points, bands at 4 k-points): 18 s on 16 vCPUs (AMD EPYC).", "Our DFT code, r²SCAN DFPT Γ-point phonons, permittivity and Born charges with their ground state (40 atoms, 24 k-points, further k-points of its own for the field's response): 3.9 min on 16 vCPUs (AMD EPYC).", "pydefect, finite-size charge corrections, 28 runs: 2 to 4 s each on 4 vCPUs, summing to 73 s.", "Its runs, timed or not, include those on the perfect crystal, and the semilocal search for the defect's structures."]}}